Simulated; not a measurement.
{"formula": "C9H10N6O9Zn", "space_group": "P-1", "property": "electric field gradients and quadrupole couplings", "method": {"name": "r²SCAN+rVV10", "program": "dft", "known_error": "In our tests on 74 crystals, 83 quadrupole couplings of various elements lay typically 10% from the measured ones, and within 25% four times in five, though small ones can be far off."}, "notes": ["The gradients are for atoms at rest. Vzz is the tensor's principal value of largest size. A coupling is the size of eQVzz/h, for the isotope's tabulated quadrupole moment Q (Stone, IAEA, INDC(NDS)-0833, 2021). A site's number counts its element's sites in the structure's order.", "Our tests had no ²H, and no ¹⁴N in a molecule. Where water or a CH₃, NH₃ or NH₄ group turns, a measured coupling is an average, and can be far smaller.", "The remaining notes are on the crystal's structure and ground state.", "In a crystal of molecules, the gap in r²SCAN+rVV10 was typically 35 to 45% narrower than by G₀W₀ in our tests."], "caution": "Some of these results are doubtful; see the notes after them.", "structure": {"cell": {"a": 7.047, "b": 9.845, "c": 10.649, "alpha": 76.17, "beta": 73.95, "gamma": 80.81}, "sites": [["Zn", "2i", 0.2196, 0.1983, 0.2682], ["C", "2i", 0.0906, 0.3079, 0.8717], ["C", "2i", 0.1084, 0.3119, 0.9973], ["C", "2i", 0.1404, 0.1806, 0.8296], ["C", "2i", 0.2056, 0.0621, 0.9137], ["C", "2i", 0.2205, 0.0757, 0.0375], ["C", "2i", 0.2357, 0.5736, 0.4062], ["C", "2i", 0.2876, 0.9619, 0.1355], ["C", "2i", 0.3423, 0.8197, 0.1445], ["C", "2i", 0.4291, 0.634, 0.3322], ["O", "2i", 0.0544, 0.7015, 0.6694], ["O", "2i", 0.077, 0.6351, 0.3875], ["O", "2i", 0.1585, 0.9067, 0.6362], ["O", "2i", 0.2572, 0.4545, 0.4878], ["O", "2i", 0.2883, 0.156, 0.4525], ["O", "2i", 0.3276, 0.3939, 0.2109], ["O", "2i", 0.3686, 0.7215, 0.6085], ["O", "2i", 0.3823, 0.5385, 0.8999], ["O", "2i", 0.4348, 0.7582, 0.8614], ["N", "2i", 0.1725, 0.1991, 0.0779], ["N", "2i", 0.197, 0.7786, 0.6374], ["N", "2i", 0.3026, 0.9928, 0.2498], ["N", "2i", 0.3627, 0.8813, 0.3278], ["N", "2i", 0.3884, 0.7763, 0.2633], ["N", "2i", 0.5083, 0.367, 0.1478], ["H", "2i", 0.0384, 0.4023, 0.809], ["H", "2i", 0.0731, 0.4074, 0.0359], ["H", "2i", 0.1221, 0.418, 0.5343], ["H", "2i", 0.1279, 0.1737, 0.7322], ["H", "2i", 0.2449, 0.9614, 0.8839], ["H", "2i", 0.4216, 0.1815, 0.4427], ["H", "2i", 0.277, 0.0608, 0.5054], ["H", "2i", 0.3518, 0.7499, 0.0783], ["H", "2i", 0.513, 0.5706, 0.26], ["H", "2i", 0.5159, 0.634, 0.4023]], "relaxed_in": "r²SCAN+rVV10", "starting_structure": "a measured one from the Crystallography Open Database"}, "values": {"sites": {"Zn": {"Vzz_1e21_V_per_m2": 6.15, "asymmetry": 0.19, "isotope": "67Zn", "quadrupole_coupling_size_MHz": 18.1, "highest_NQR_line_MHz": 5.4}, "C1": {"Vzz_1e21_V_per_m2": 3.05, "asymmetry": 0.05}, "C2": {"Vzz_1e21_V_per_m2": 3.28, "asymmetry": 0.76}, "C3": {"Vzz_1e21_V_per_m2": 4.05, "asymmetry": 0.04}, "C4": {"Vzz_1e21_V_per_m2": 2.91, "asymmetry": 0.21}, "C5": {"Vzz_1e21_V_per_m2": 2.21, "asymmetry": 0.89}, "C6": {"Vzz_1e21_V_per_m2": 3.95, "asymmetry": 0.65}, "C7": {"Vzz_1e21_V_per_m2": -1.58, "asymmetry": 0.18}, "C8": {"Vzz_1e21_V_per_m2": -2.63, "asymmetry": 0.16}, "C9": {"Vzz_1e21_V_per_m2": 3.88, "asymmetry": 0.46}, "O1": {"Vzz_1e21_V_per_m2": 22.0, "asymmetry": 0.48, "isotope": "17O", "quadrupole_coupling_size_MHz": 13.6, "highest_NQR_line_MHz": 3.93}, "O2": {"Vzz_1e21_V_per_m2": -12.7, "asymmetry": 0.4, "isotope": "17O", "quadrupole_coupling_size_MHz": 7.85, "highest_NQR_line_MHz": 2.29}, "O3": {"Vzz_1e21_V_per_m2": 21.2, "asymmetry": 0.86, "isotope": "17O", "quadrupole_coupling_size_MHz": 13.1, "highest_NQR_line_MHz": 3.56}, "O4": {"Vzz_1e21_V_per_m2": 12.2, "asymmetry": 0.14, "isotope": "17O", "quadrupole_coupling_size_MHz": 7.58, "highest_NQR_line_MHz": 2.26}, "O5": {"Vzz_1e21_V_per_m2": -13.7, "asymmetry": 0.72, "isotope": "17O", "quadrupole_coupling_size_MHz": 8.49, "highest_NQR_line_MHz": 2.35}, "O6": {"Vzz_1e21_V_per_m2": 21.9, "asymmetry": 0.44, "isotope": "17O", "quadrupole_coupling_size_MHz": 13.5, "highest_NQR_line_MHz": 3.92}, "O7": {"Vzz_1e21_V_per_m2": 21.1, "asymmetry": 0.87, "isotope": "17O", "quadrupole_coupling_size_MHz": 13.0, "highest_NQR_line_MHz": 3.52}, "O8": {"Vzz_1e21_V_per_m2": -20.7, "asymmetry": 0.98, "isotope": "17O", "quadrupole_coupling_size_MHz": 12.8, "highest_NQR_line_MHz": 3.41}, "O9": {"Vzz_1e21_V_per_m2": 21.3, "asymmetry": 0.77, "isotope": "17O", "quadrupole_coupling_size_MHz": 13.2, "highest_NQR_line_MHz": 3.62}, "N1": {"Vzz_1e21_V_per_m2": -6.9, "asymmetry": 0.06, "Vzz_axis": "at 57° to its shortest bond (to C)", "isotope": "14N", "quadrupole_coupling_size_MHz": 3.41, "highest_NQR_line_MHz": 2.6}, "N2": {"Vzz_1e21_V_per_m2": 0.55, "asymmetry": 0.67, "Vzz_axis": "towards a neighbouring O", "isotope": "14N", "quadrupole_coupling_size_MHz": 0.272, "highest_NQR_line_MHz": 0.25}, "N3": {"Vzz_1e21_V_per_m2": -6.88, "asymmetry": 0.54, "Vzz_axis": "at 67° to its shortest bond (to N)", "isotope": "14N", "quadrupole_coupling_size_MHz": 3.4, "highest_NQR_line_MHz": 3.01}, "N4": {"Vzz_1e21_V_per_m2": -8.31, "asymmetry": 0.85, "Vzz_axis": "at 47° to its shortest bond (to N)", "isotope": "14N", "quadrupole_coupling_size_MHz": 4.11, "highest_NQR_line_MHz": 3.95}, "N5": {"Vzz_1e21_V_per_m2": -5.07, "asymmetry": 0.68, "Vzz_axis": "at 88° to its shortest bond (to N)", "isotope": "14N", "quadrupole_coupling_size_MHz": 2.51, "highest_NQR_line_MHz": 2.31}, "N6": {"Vzz_1e21_V_per_m2": 0.61, "asymmetry": 0.24, "Vzz_axis": "at 73° to its shortest bond (to O)", "isotope": "14N", "quadrupole_coupling_size_MHz": 0.303, "highest_NQR_line_MHz": 0.246}, "H1": {"Vzz_1e21_V_per_m2": 2.83, "asymmetry": 0.06, "isotope": "2H", "quadrupole_coupling_size_MHz": 0.195, "highest_NQR_line_MHz": 0.149}, "H2": {"Vzz_1e21_V_per_m2": 2.86, "asymmetry": 0.09, "isotope": "2H", "quadrupole_coupling_size_MHz": 0.198, "highest_NQR_line_MHz": 0.153}, "H3": {"Vzz_1e21_V_per_m2": 2.04, "asymmetry": 0.2, "isotope": "2H", "quadrupole_coupling_size_MHz": 0.141, "highest_NQR_line_MHz": 0.113}, "H4": {"Vzz_1e21_V_per_m2": 2.79, "asymmetry": 0.03, "isotope": "2H", "quadrupole_coupling_size_MHz": 0.193, "highest_NQR_line_MHz": 0.146}, "H5": {"Vzz_1e21_V_per_m2": 2.77, "asymmetry": 0.06, "isotope": "2H", "quadrupole_coupling_size_MHz": 0.191, "highest_NQR_line_MHz": 0.146}, "H6": {"Vzz_1e21_V_per_m2": 3.35, "asymmetry": 0.13, "isotope": "2H", "quadrupole_coupling_size_MHz": 0.232, "highest_NQR_line_MHz": 0.181}, "H7": {"Vzz_1e21_V_per_m2": 3.75, "asymmetry": 0.11, "isotope": "2H", "quadrupole_coupling_size_MHz": 0.259, "highest_NQR_line_MHz": 0.202}, "H8": {"Vzz_1e21_V_per_m2": 2.82, "asymmetry": 0.07, "isotope": "2H", "quadrupole_coupling_size_MHz": 0.195, "highest_NQR_line_MHz": 0.15}, "H9": {"Vzz_1e21_V_per_m2": 2.53, "asymmetry": 0.09, "isotope": "2H", "quadrupole_coupling_size_MHz": 0.175, "highest_NQR_line_MHz": 0.135}, "H10": {"Vzz_1e21_V_per_m2": 2.62, "asymmetry": 0.1, "isotope": "2H", "quadrupole_coupling_size_MHz": 0.181, "highest_NQR_line_MHz": 0.14}}}, "ground_state": {"method": "r²SCAN+rVV10", "program": "dft", "energy_above_hull_meV_per_atom": 418, "magnetic_order": "none"}, "notes_on_the_results": {"notes": ["By Löwdin's projections, N1's p orbital along the axis of Vzz holds 1.59 electrons, and the two across it 1.20 each on average; N3's p orbital along the axis of Vzz holds 1.53 electrons, and the two across it 1.16 each on average; N4's p orbital along the axis of Vzz holds 1.46 electrons, and the two across it 1.06 each on average. These counts move charge from anions to cations, so they compare only between sites with like neighbours, and to about 0.03 electron. In our tests such counts followed large changes of a gradient, but not always those of about 10%.", "Where the asymmetry is near 1, Vzz's sign and axis say little.", "The remaining notes are on the crystal's structure and ground state.", "Its volume ends 6% smaller than in the measured structure from which it began. The calculation leaves out thermal and zero-point expansion."]}, "run_times": {"this_property": ["r²SCAN+rVV10 single point with electric field gradients (70 atoms, 60 k-points): 2.6 min on 16 vCPUs (Intel Xeon).", "r²SCAN+rVV10 single point (70 atoms, 60 k-points): 78 s on 16 vCPUs (Intel Xeon).", "Together these used 63 vCPU-minutes."]}}